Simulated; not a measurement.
{"formula": "TiBr4", "space_group": "P2_1/c", "property": "relaxed structure and formation energy", "method": {"name": "r²SCAN+rVV10", "program": "dft", "known_error": "On crystals of molecules or chains in our tests, it missed measured formation enthalpies by 0.07 eV per atom and volumes by 3% on average. Its competing phases and elements may have used any of our builds. Put on one zero, their energies agreed within 0.13 meV per atom in nine of ten, but about one magnetic run in fifty ended in another state."}, "notes": ["A learned potential took the relaxation's first steps, and DFT finished it. No distortion of lower symmetry was looked for, except any that an order of spins or orbitals brings, so the crystal may be unstable against one.", "The hull is built from a list of measured and predicted phases of these elements, in the same method. Most of those were relaxed by a learned potential and then loosely by DFT, which in a few left the potential's cell as it was.", "In our tests the cohesive energies of 22 transition metals missed by 0.4 eV per atom on average, and a compound carries its elements' errors in proportion.", "The cohesive energy is relative to free atoms, and not to free molecules.", "A label such as Br1 counts that element's sites, in the structure's order.", "In a crystal of molecules, the gap in r²SCAN+rVV10 was typically 35 to 45% narrower than by G₀W₀ in our tests."], "values": {"formation_energy_eV_per_atom": -1.333, "energy_above_hull_meV_per_atom": 0, "cohesive_energy_eV_per_atom": 3.5, "band_gap_eV": 2.9, "gap_is_direct": false, "least_direct_gap_eV": 2.94, "density_g_per_cm3": 3.59, "volume_Å3_per_atom": 34.0, "magnetic_order": "none", "dimensions_of_bonding": 0, "is_polar": false, "nearest_neighbours_Å": {"Ti–Br": 2.32}, "neighbours": {"Ti": "4 Br at 2.32 Å [TiBr₄ tetrahedron]", "Br1": "1 Ti at 2.32 Å", "Br2": "1 Ti at 2.32 Å", "Br3": "1 Ti at 2.32 Å", "Br4": "1 Ti at 2.32 Å"}, "lowest_mixture_of_other_formulas": [{"formula": "TiBr3", "space_group": "P6_3/mcm", "share_of_atoms": 0.8, "formation_energy_eV_per_atom": -1.442, "structure_is_by_analogy": true}, {"formula": "Br2", "share_of_atoms": 0.2}], "energy_above_that_mixture_meV_per_atom": -180}, "measured": ["Measured on TiBr4 (Pa-3): cohesive energy 3.13 eV per atom (heats of formation).", "Measured: density 3.33 g/cm³ (monoclinic).", "Measured: formation enthalpy -618 kJ/mol (SnBr4 type).", "Measured: formation enthalpy -618 kJ/mol, or -1.28 eV/atom (SnBr4 type).", "Measured on TiBr4 (Pa-3): volume 35.67 Å³/atom (diffraction)."], "structure": {"cell": {"a": 10.121, "b": 6.773, "c": 10.134, "beta": 101.79}, "sites": [["Ti", "4e", 0.2499, 0.0789, 0.3694], ["Br", "4e", 0.066, 0.0774, 0.1899], ["Br", "4e", 0.1906, 0.5827, 0.0508], ["Br", "4e", 0.3116, 0.0972, 0.9276], ["Br", "4e", 0.4279, 0.5849, 0.8043]], "relaxed_in": "r²SCAN+rVV10", "before_relaxation": {"source": "a calculated one from the Materials Project", "space_group": "P2_1/c", "cell": {"a": 10.444, "b": 7.006, "c": 10.471, "beta": 101.77}, "sites": [["Ti", "4e", 0.2494, 0.0744, 0.367], ["Br", "4e", 0.0705, 0.0739, 0.1935], ["Br", "4e", 0.1922, 0.5821, 0.0429], ["Br", "4e", 0.3099, 0.1123, 0.9236], ["Br", "4e", 0.4216, 0.5857, 0.8041]]}}, "notes_on_the_results": {"notes": ["The strongest bonds, judged by their lengths, form separate TiBr₄ groups, and the shortest contact between those is Br–Br at 3.86 Å.", "The formation energy is relative to ω-Ti (lower in r²SCAN+rVV10 than its usual form) and solid Br₂.", "The TiBr₃ in the mixture lies 6 meV per atom below a measured form, which is in space group R-3 (COD 1535636).", "Another structure of this formula, one built by analogy with a form of TiI₄, in space group C2/c, lies 4 meV per atom below the crystal, which counts as a tie, and its volume is about 14% smaller.", "No moments survive from a start with parallel spins.", "The band gap is indirect, from a point near k = (0.37, 0, 0.25) to the zone-boundary point k = (0, 0.5, 0.5). The least direct gap lies at a point near k = (0, 0.43, 0). Here k is in the reciprocal axes of the conventional cell."]}, "run_times": {"relaxation_and_ground_state": ["r²SCAN+rVV10 single point (20 atoms, 18 k-points, spin-polarised): 9 s on 16 vCPUs (AMD EPYC).", "r²SCAN+rVV10 relaxation, 2 runs (20 atoms): 13 s (54 k-points, 2 steps) and 14 s (18 k-points, 6 steps) on 16 vCPUs (AMD EPYC).", "r²SCAN+rVV10 single point with band energies, 4 runs (20 atoms, 18 k-points): from 7 s (bands at 10 k-points) to 12 s (bands at 36 k-points) on 16 vCPUs (AMD EPYC), summing to 40 s.", "Together these used 20 vCPU-minutes."]}}